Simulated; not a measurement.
{"formula": "Sc6Co2Ru", "space_group": "Immm", "property": "orbital make-up of the electronic states", "method": {"name": "r²SCAN, with Löwdin's projections of the states", "program": "our DFT code", "known_error": "In our tests on 61 crystals, our DFT code and VASP agreed within 0.05 eV on a centre and 1 point on a share nine times in ten, but another choice of orbitals often changes a share by 10 to 60% of itself, and typically moves a centre by 0.1 eV, or by 0.3 for an early metal's d and 0.7 for a metal's p."}, "notes": ["Our DFT code projects the states on free atoms' orbitals, made orthogonal by Löwdin's method, and our own script averages over energy, so counts and shares are approximate.", "A shell's centre is the mean energy of the middle 80% of its filled states, over all its element's atoms, and its marks are the means around their 10% and 90% points. Its count includes its share of the bonds, so a formally empty shell has one too.", "Energies are from the Fermi level, and states are counted down to −12 eV, or −17 for Sc 3d. A shell may have gaps between its marks, so its centre is a mean and needn't be a level. Weight in a distant band can pull a mark far out, and the centre too.", "Densities of states are of both spins, and are converged to about 5%, except beside narrow peaks and in dips. Those at the Fermi level are averaged over about 0.1 eV, so beside a steep edge they take in its tail.", "The rest of the states lies in shells that aren't named, such as most elements' outer s, or in no orbital, as between the atoms. Most metals' empty p shells aren't projected on, so their neighbours' counts and shares take in part of that weight.", "The d shell of Sc is wide enough to take in part of the neighbours' states, so its weight in the filled states and at the Fermi level can be too high.", "The remaining notes are on the crystal's structure and ground state.", "r²SCAN puts the magnetic metals Cr, Fe and Co too low in energy beside many of their compounds, so one that has been made can seem unstable, most of all where that element is among its competing phases.", "r²SCAN can give a metal moments that are too large, or that the real one lacks, and can choose the wrong order."], "caution": "The crystal's structure or ground state is in some doubt; see the notes after the results.", "structure": {"cell": {"a": 8.7, "b": 8.828, "c": 8.796}, "sites": [["Sc", "8l", 0, 0.1948, 0.1712], ["Sc", "8m", 0.3101, 0, 0.2647], ["Sc", "8n", 0.3231, 0.2552, 0], ["Co", "4e", 0.1542, 0, 0], ["Co", "4i", 0, 0, 0.3798], ["Ru", "2b", 0, 0.5, 0.5], ["Ru", "2d", 0.5, 0, 0.5]], "relaxed_in": "r²SCAN", "starting_structure": "a calculated one from the Alexandria database"}, "values": {"filled_shells": {"Sc 3d": {"electrons_per_atom": 1.9, "centre_eV": -1.5, "lower_mark_eV": -2.9, "upper_mark_eV": -0.2}, "Co 3d": {"electrons_per_atom": 8.0, "centre_eV": -1.74, "lower_mark_eV": -2.9, "upper_mark_eV": -0.7}, "Ru 4d": {"electrons_per_atom": 7.6, "centre_eV": -1.9, "lower_mark_eV": -2.8, "upper_mark_eV": -1.0}}, "states_at_the_fermi_level_per_eV_per_atom": 0.57, "mean_states_per_eV_per_atom_in_ranges_from_the_fermi_level": {"−1.5 to 0 eV": 1.16, "−0.3 to 0 eV": 0.88, "0 to 0.3 eV": 0.77, "0 to 1.5 eV": 0.92}, "shares_at_the_fermi_level_percent": {"Sc 3d": 61, "Co 3d": 18, "Ru 4d": 3, "the rest": 17}, "states_at_the_fermi_level_per_eV_per_atom_of_its_element": {"Sc 3d": 0.52, "Co 3d": 0.47, "Ru 4d": 0.14}}, "ground_state": {"method": "r²SCAN", "program": "our DFT code", "energy_above_hull_meV_per_atom": 56, "magnetic_order": "ferrimagnetic", "kind_of_order_is_decided_in_this_method": false}, "notes_on_the_results": {"notes": ["Within 1.5 eV of the Fermi level the density of states, per eV and atom and averaged over about 0.1 eV, is highest (1.75) at the lower end of that range. Within 1.5 eV of the Fermi level it is lowest (0.57) at the Fermi level.", "The remaining notes are on the crystal's structure and ground state.", "The magnetic order is undecided, since the lowest states are too close to rank with confidence."]}, "run_times": {"this_property": ["Our DFT code, r²SCAN single point with density of states (18 atoms, 6×6×6 k-mesh, 11×11×11 k-mesh for the density of states, spin-polarised): 4.4 min on 16 vCPUs (AMD EPYC)."]}}